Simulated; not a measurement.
{"formula": "Ba8Sr2Ca", "space_group": "C2/m", "property": "magnetic moments under pressure", "method": {"name": "r²SCAN, from cells of slightly less and more volume with the shape and atoms relaxed, at 0 K", "program": "dft", "known_error": "In our tests of r²SCAN on three strongly magnetic metals, the net moment's fall with pressure was within 12% of the measured one in two of them, but three times too small in YFe₂, and in 29 crystals whose d ln m/d ln V was 1 or more, another meta-GGA found no magnetic order in half, and typically differed by a factor of two in the rest."}, "caution": "The crystal's structure or ground state is in some doubt; see the notes after the results.", "values": {"log_moment_slope_with_log_volume": 0.45, "hydrostatic_bulk_modulus_GPa": 9.3}, "structure": {"cell": {"a": 23.318, "b": 7, "c": 8.351, "beta": 90.54}, "sites": [["Ba", "4i", 0.0903, 0, 0.4443], ["Ba", "4i", 0.1779, 0, 0.9077], ["Ba", "4i", 0.3594, 0, 0.8201], ["Ba", "4i", 0.4571, 0, 0.2644], ["Sr", "4i", 0.272, 0, 0.3654], ["Ca", "2a", 0, 0, 0]], "relaxed_in": "r²SCAN", "starting_structure": "a calculated one from the Alexandria database"}, "ground_state": {"method": "r²SCAN", "program": "dft", "energy_above_hull_meV_per_atom": 11, "magnetic_order": "antiferromagnetic"}, "notes_on_the_results": {"notes": ["With 2% less and more volume (steps of 0.02 in ln V), and the shape and atoms relaxed, in the same magnetic order, the pressure changes by +0.19 and −0.18 GPa, which is a bulk modulus of 9.3 GPa. Each 1% of volume changes a by 0.33%, b by 0.30% and c by 0.37%, and the angles too.", "The integral of the spin density's size, which is 0.60 μB per atom, changes by −0.98% when squeezed and by +0.84% when stretched, so d ln m/d ln V is 0.45.", "The remaining notes are on the crystal's structure and ground state.", "DFT often gives a metal weak moments that the real one lacks, so this one's may not be real.", "In its magnetic order, a distortion strains the crystal by up to 1.8% and shifts atoms by up to 0.03 Å, which is averaged out in the structure that is given."]}, "run_times": {"this_property": ["r²SCAN relaxation in a fixed cell, 11 runs (22 atoms, 80 k-points, spin-polarised): from 5.9 min (2 steps) to 9.1 min (3 steps) on 16 vCPUs (AMD EPYC), summing to 81 min."]}}